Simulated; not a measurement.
{"formula": "CeMoO4Cl", "space_group": "P2_1/c", "property": "refractive index and optical absorption", "method": {"name": "r²SCAN+U by independent particles, moved to HSE06's gap, without excitons, local fields, phonons or spin–orbit coupling", "program": "dft", "known_error": "We have no test on magnets, and in our tests on 54 other crystals with direct gaps over 1.2 eV, it missed the refractive index measured below the gap by 3% on average."}, "notes": ["Spin–orbit coupling, which is left out, splits a partly filled f shell, and may change the gap and this spectrum markedly.", "The onsets share the error of HSE06's gap. We have no test on such magnets, and in our tests on 44 magnetic insulators of 3d metals HSE06 missed the measured gap by 0.7 eV on average.", "The remaining notes are on the crystal's structure and ground state.", "In our tests on UO₂, CeO₂ and CeF₃, the gap in r²SCAN+U was about 1 to 3 eV too narrow (against the measured gaps in Chen and Kaltsoyannis, J. Phys. Chem. C 126, 11426, 2022; Lukens et al., Chemical Science, 2023; and Itoh et al., Journal of Luminescence, 2009).", "r²SCAN+U can choose the wrong magnetic order, or give one to a crystal that really has none."], "caution": "Some of these results are doubtful; see the notes after them.", "structure": {"cell": {"a": 9.601, "b": 5.861, "c": 7.877, "beta": 89.81}, "sites": [["Ce", "4e", 0.2097, 0.6959, 0.3728], ["Mo", "4e", 0.3561, 0.2478, 0.0904], ["O", "4e", 0.2645, 0.5181, 0.0949], ["O", "4e", 0.271, 0.5118, 0.656], ["O", "4e", 0.343, 0.1808, 0.87], ["O", "4e", 0.4646, 0.7349, 0.8783], ["Cl", "4e", 0.0212, 0.2349, 0.8744]], "relaxed_in": "r²SCAN+U (U = 1 eV on Ce and 2.7 eV on Mo)", "starting_structure": "a calculated one from the Materials Project"}, "values": {"refractive_index_at_long_wavelengths": 2.07, "electronic_permittivity": 4.27, "refractive_index_at_589_nm": 2.13, "refractive_index_at_589_nm_by_polarisation": {"at 31° from c": 2.08, "along b": 2.14, "at 31° from a": 2.16}, "birefringence_at_long_wavelengths": 0.068, "birefringence_at_589_nm": 0.078, "abbe_number": null, "onset_of_direct_absorption_at_1_per_μm_eV": 2.78, "onset_above_band_gap_eV": 0.08, "onset_of_direct_absorption_at_10_per_μm_eV": 5.4, "direct_absorption_at_589_nm_per_μm": 0, "efficiency_of_an_ideal_solar_cell_0.5_μm_thick_by_direct_absorption_percent": 6.6}, "ground_state": {"method": "r²SCAN+U", "program": "dft", "energy_above_hull_meV_per_atom": 0, "magnetic_order": "ferromagnetic", "kind_of_order_is_decided_in_this_method": false}, "notes_on_the_results": {"notes": ["Every transition is moved up by 1.47 eV, which makes the least direct gap 2.70 eV, as in HSE06. That is also its band gap.", "The transition across r²SCAN+U's least direct gap, at Γ, is forbidden or nearly so: its Kane energy 2|p|²/m is under 0.01 eV. The first transition at that point whose mean Kane energy is 1 eV or more lies 2.78 eV higher.", "The polarisations' onsets lie close together: their spread, from where one reaches 1 per μm to where all do, is 0.05 eV.", "Up to 10 eV, the mean ε₂, smoothed by 0.1 eV, has peaks of 0.60 at 3.0 eV and 5.3 at 6.1 eV.", "The mean index rises by 0.0642 from 656 to 486 nm, for an Abbe number of 17.5, which doesn't count, since the crystal absorbs at or near those wavelengths.", "Sunlight (AM1.5G) offers 4.0 mA/cm² above the band gap of 2.70 eV, of which a film 500 nm thick on a mirror, with no reflection at its front, absorbs 3.0. With only the radiative loss of a perfect absorber with that gap, a film's efficiency would be 6.6%. That is as uncertain as the absorption near the edge.", "The shift exceeds the gap that it corrects, so the strength of the absorption near the edge is uncertain. Where that absorption is strong, the index is uncertain too, even at long wavelengths. In a magnet one shift for all transitions is crude, and those within an ion's own shell, which colour many such crystals, are missing. r²SCAN+U misplaces the f levels of Ce, so the transitions from or to them are unreliable.", "The remaining notes are on the crystal's structure and ground state.", "The crystal's relaxation began in space group P2_1/c with 56 atoms in the primitive cell, and ended within 0.03 Å of a smaller cell in that group.", "The magnetic order is undecided, since the lowest states are too close to rank with confidence."]}, "run_times": {"this_property": ["HSE06 single point with band energies (28 atoms, 18 k-points, bands at 6 k-points, spin-polarised): 18 min on 16 vCPUs (AMD EPYC).", "r²SCAN+U single point with independent-particle optics, 2 runs (28 atoms, 90 k-points, spin-polarised): 3.5 min (1 k-point for the optics, 105 empty bands) and 32 min (159 empty bands, k·p interpolation between the k-points) on 16 vCPUs (AMD EPYC).", "Together these used 14 vCPU-hours."]}}